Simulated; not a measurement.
{"material": "ZrZn₂ on Ge(111)", "family": "metallic compounds on silicon and germanium", "design": {"semiconductor": "Ge", "face": "(111)", "contact": "ZrZn2"}, "name": "ZrZn₂ on Ge(111)", "semiconductor": "Ge", "semiconductor_face": "(111)", "contact": "ZrZn2", "contact_structure": "relaxed from COD 1540924", "contact_space_group": "Fd-3m", "spin": "none, so any magnetic order is left out", "terminating_element": null, "segregated_element": null, "method": "Periodic cells of alternating semiconductor and contact, each with two interfaces and its own orientation of the contact, which takes the strain. The learned potential PET-MAD chose each cell's endings and arrangement. Our DFT code then relaxed all but the semiconductor's middle in r²SCAN (PAW, 480 eV). A barrier joins r²SCAN's Fermi level to the bulk's HSE06 band edges through the electrostatic potential in that middle, with spin–orbit coupling in the valence edge. It and the interface energy are means of the cell's two interfaces. The interface energy is against the bulk semiconductor and the strained contact, whose strain energy is the learned potential's, at the chemical potentials given, which are in the middle of any range that is left free, and against the pure element for any added atoms. That with no reservoir has each cell at the potentials that favour it least, of those that the two crystals allow. A relaxation has settled once its forces are under 0.12 eV/Å and the next step promises under 0.03 eV, or once they are under 0.35 eV/Å and two steps have gained under 0.03 eV.", "check_against_measurements": {"summary": "This method failed its comparison with measurements on such contacts. Against published barriers of 12 compound contacts on Si and Ge, half of them sputtered nitrides and most with one reading, it was 0.30 eV off (root mean square). The difference between two contacts was 0.36 eV off, which is worse than the 0.26 eV of predicting none, and had the right sign in only 7 of 18 pairs that differ by 0.2 eV or more. Three of the nitrides, including the worst miss, had an amorphous layer at the interface, which the calculation lacks, but it fails without them too. SiGe and interface energies are unchecked. So these values are this method's, and aren't known to be a real contact's.", "properties": {}}, "known_limit": "In the comparison with measurements, six of the seven contacts on Ge whose electron barriers were calculated under 0.35 eV measure 0.49 to 0.60 eV. So a low calculated electron barrier on Ge, or a high one for holes, is probably not a real contact's.", "notes": ["every interface is clean and at 0 K; the search lets the outer 3 to 4 Å of each crystal mix, which for a reactive metal can take up most or all of the contact, as that may be only 11 Å thick", "the search is short and can miss the lowest arrangement, and the barriers have no image lowering or band bending", "the k-mesh is shifted to leave out the zone's centre, so states at a band's very edge aren't sampled; a negative barrier means that the Fermi level lies in the band, and its size is rough", "VASP supplied the band edges' small steps from the k-mesh to the true extrema, and the spin–orbit shift"], "caution": "Some of these results are doubtful; see the notes after them.", "electron_barrier_eV": 0.4, "hole_barrier_eV": 0.25, "hse06_band_gap_eV": 0.65, "interface_energy_J_per_m2": 0.27, "interface_energy_with_no_reservoir_J_per_m2": 0.59, "values_are": "means over the cells", "cells_without_a_result": 0, "barrier_standard_error_eV": 0.1, "barrier_standard_error_is": "from the 0.14 eV by which such a contact's cells usually scatter", "chemical_potentials_against_the_elements_eV": {"Ge": 0.0, "Zr": -0.5, "Zn": -0.25}, "cells": [{"contact_face": "(111)", "contact_strains_percent": [2.3, 2.3], "area_angstrom2": 97.6, "formula": "Ge99Zn52Zr35", "electron_barrier_eV": 0.41, "hole_barrier_eV": 0.24, "interface_energy_J_per_m2": 0.21, "depth_of_the_deepest_atom_whose_bonding_differs_from_the_bulks_angstrom": 4.2, "k_mesh": [4, 4, 1], "largest_force_eV_per_angstrom": 0.101, "relaxation_settled": true, "thickest_mixed_layer_angstrom": 1.0, "contact_atoms": 87, "contact_atoms_over_3.6_angstrom_from_the_semiconductors": 60, "structure_from_the_learned_potential": {"lattice_angstrom": [[-2.007, 10.427, 0.0], [-8.027, -6.951, 0.0], [1.589, 1.049, 38.133]], "species": ["Zn", "Zn", "Zn", "Zn", "Zn", "Zn", "Zn", "Zn", "Zn", "Zn", "Zn", "Zn", "Zr", "Zr", "Zr", "Zr", "Zn", "Zn", "Zn", "Zn", "Zr", "Zr", "Zr", "Zr", "Ge", "Ge", "Ge", "Ge", "Ge", "Ge", "Ge", "Ge", "Zr", "Ge", "Ge", "Ge", "Ge", "Ge", "Ge", "Ge", "Ge", "Ge", "Ge", "Ge", "Ge", "Ge", "Ge", "Ge", "Ge", "Ge", "Ge", "Ge", "Ge", "Ge", "Ge", "Ge", "Ge", "Ge", "Ge", "Ge", "Ge", "Ge", "Ge", "Ge", "Ge", "Ge", "Ge", "Ge", "Ge", "Ge", "Ge", "Ge", "Ge", "Ge", "Ge", "Ge", "Ge", "Ge", "Ge", "Ge", "Ge", "Ge", "Ge", "Ge", "Ge", "Ge", "Ge", "Ge", "Ge", "Ge", "Ge", "Ge", "Ge", "Ge", "Ge", "Ge", "Ge", "Ge", "Ge", "Ge", "Ge", "Ge", "Ge", "Ge", "Ge", "Ge", "Ge", "Ge", "Ge", "Ge", "Ge", "Ge", "Ge", "Ge", "Ge", "Ge", "Ge", "Zr", "Zr", "Ge", "Ge", "Ge", "Ge", "Ge", "Ge", "Ge", "Zr", "Zr", "Zr", "Zr", "Zn", "Zn", "Zn", "Zn", "Zr", "Zr", "Zr", "Zr", "Zn", "Zn", "Zn", "Zn", "Zn", "Zn", "Zn", "Zn", "Zn", "Zn", "Zn", "Zn", "Zr", "Zr", "Zr", "Zr", "Zn", "Zn", "Zn", "Zn", "Zr", "Zr", "Zr", "Zr", "Zn", "Zn", "Zn", "Zn", "Zn", "Zn", "Zn", "Zn", "Zn", "Zn", "Zn", "Zn", "Zr", "Zr", "Zr", "Zr", "Zn", "Zn", "Zn", "Zn", "Zr", "Zr", "Zr", "Zr"], "cartesian_positions_angstrom": [[-1.83, 0.678, -14.942], [-3.831, -1.035, -14.94], [-3.348, 8.509, -14.934], [-5.87, -2.806, -14.92], [-2.343, 3.342, -14.914], [-7.363, 5.045, -14.912], [-8.806, 0.688, -14.905], [-4.836, 4.192, -14.894], [-6.824, 2.444, -14.862], [-7.862, -4.523, -14.837], [-2.83, 5.928, -14.836], [-6.338, -0.168, -14.837], [-9.315, 3.309, -13.407], [-4.364, 1.57, -13.382], [-5.387, 6.737, -13.322], [-8.322, -1.919, -13.278], [-5.2, -1.493, -12.9], [-1.554, 2.073, -12.898], [-2.266, 7.585, -12.871], [-6.327, 4.063, -12.824], [-2.319, -0.786, -12.276], [-3.291, 4.513, -12.144], [-7.319, 0.957, -12.03], [-6.427, -4.213, -11.957], [-3.984, 7.104, -11.031], [-0.384, 0.743, -11.037], [-4.625, 0.176, -11.017], [-5.119, 2.782, -11.02], [-1.391, 6.28, -10.991], [-7.95, 3.493, -10.997], [-0.956, 3.439, -10.942], [-6.693, -1.569, -10.947], [-6.01, 5.369, -10.113], [-6.059, -3.452, -8.989], [-8.096, -0.047, -8.855], [-8.014, -6.898, -8.663], [-4.008, -0.027, -8.639], [-1.914, 3.452, -8.651], [-4.004, 7.032, -8.561], [-5.872, 3.265, -8.48], [-4.091, -2.351, -7.835], [-7.967, 4.642, -7.802], [-7.965, -2.33, -7.798], [-3.91, 4.642, -7.795], [-1.957, 8.154, -7.801], [-2.002, 1.152, -7.783], [-6.062, 0.983, -7.754], [-8.027, -2.317, -5.325], [-2.007, 8.11, -5.325], [-6.02, 1.158, -5.325], [-8.027, 4.634, -5.325], [-2.007, 1.158, -5.325], [-4.013, 4.634, -5.325], [-4.013, -2.317, -5.325], [-6.02, -1.158, -4.506], [-8.027, 2.317, -4.506], [-4.013, 2.317, -4.506], [-6.02, 5.793, -4.506], [-8.027, -4.634, -4.506], [-2.007, 5.793, -4.506], [-2.007, -1.158, -4.506], [-6.02, -1.158, -2.048], [-8.027, 2.317, -2.048], [-4.013, 2.317, -2.048], [-6.02, 5.793, -2.048], [-8.027, -4.634, -2.048], [-2.007, 5.793, -2.048], [-2.007, -1.158, -2.048], [-4.013, 0.0, -1.229], [-6.02, 3.476, -1.229], [-2.007, 3.476, -1.229], [-4.013, 6.951, -1.229], [-6.02, -3.476, -1.229], [-8.027, 0.0, -1.229], [-2.007, 10.427, -1.229], [-4.013, 0.0, 1.229], [-6.02, 3.476, 1.229], [-2.007, 3.476, 1.229], [-4.013, 6.951, 1.229], [-6.02, -3.476, 1.229], [-8.027, 0.0, 1.229], [0.0, 0.0, 1.229], [-2.007, 1.158, 2.048], [-4.013, 4.634, 2.048], [-8.027, -2.317, 2.048], [-2.007, 8.11, 2.048], [-4.013, -2.317, 2.048], [-6.02, 1.158, 2.048], [-8.027, 4.634, 2.048], [-2.007, 1.158, 4.506], [-4.013, 4.634, 4.506], [-8.027, -2.317, 4.506], [-2.007, 8.11, 4.506], [-4.013, -2.317, 4.506], [-6.02, 1.158, 4.506], [-8.027, 4.634, 4.506], [-8.027, -4.634, 5.325], [-2.007, 5.793, 5.325], [-6.02, -1.158, 5.325], [-8.027, 2.317, 5.325], [-2.007, -1.158, 5.325], [-4.013, 2.317, 5.325], [-6.02, 5.793, 5.325], [-8.108, -4.66, 7.706], [-4.079, 2.517, 7.715], [-2.129, -1.204, 7.777], [-6.195, -1.126, 7.782], [-7.995, 2.143, 7.809], [-5.955, 5.835, 7.846], [-1.936, 5.87, 7.928], [-4.198, 0.232, 8.428], [-2.018, 10.211, 8.531], [-6.035, -3.497, 8.54], [-6.113, 3.52, 8.617], [-2.177, 3.54, 8.93], [-3.978, 6.942, 9.008], [-7.967, -0.044, 9.123], [-4.053, -1.835, 10.087], [-8.266, -5.005, 10.287], [-2.165, 0.05, 10.951], [-4.898, 0.847, 10.96], [-3.268, 5.253, 10.989], [-5.448, 3.45, 10.983], [-9.716, 2.729, 11.012], [-8.719, -2.401, 11.063], [-6.024, -3.536, 11.058], [-2.787, 2.635, 12.015], [-3.69, 7.861, 12.031], [-6.766, -0.831, 12.078], [-7.801, 4.356, 12.264], [-8.658, 1.346, 12.728], [-3.763, -0.439, 12.807], [-4.87, 5.085, 12.872], [-7.812, -3.874, 12.898], [-5.745, 2.045, 13.343], [-1.785, 5.52, 13.353], [-4.67, -3.128, 13.337], [-0.77, 0.373, 13.371], [-2.238, 8.149, 14.814], [-3.265, 1.181, 14.837], [-3.764, 3.781, 14.837], [-7.245, -2.298, 14.841], [-8.273, 2.911, 14.845], [-7.749, 0.291, 14.856], [-5.254, -0.568, 14.874], [-2.717, -1.418, 14.89], [-1.281, 2.934, 14.915], [-4.237, 6.419, 14.916], [-6.265, 4.65, 14.914], [-6.738, -4.894, 14.924], [-0.736, 0.305, 16.474], [-4.756, -3.171, 16.472], [-1.741, 5.528, 16.457], [-5.768, 2.037, 16.464], [-6.762, -0.865, 16.963], [-2.774, 2.621, 16.966], [-7.769, 4.342, 16.974], [-3.733, 7.846, 16.972], [-8.767, 1.463, 17.468], [-4.754, 4.939, 17.489], [-7.768, -3.743, 17.493], [-3.754, -0.273, 17.485], [-8.265, -1.14, 19.059], [-4.254, 2.332, 19.058], [-9.267, 4.068, 19.056], [-5.255, 7.546, 19.062], [-6.262, 0.592, 19.061], [-2.246, 4.076, 19.055], [-7.262, 5.806, 19.058], [-3.25, 9.283, 19.055], [-5.758, -2.012, 19.064], [-1.747, 1.466, 19.051], [-6.758, 3.195, 19.066], [-2.744, 6.678, 19.06], [-8.764, 1.453, 20.63], [-4.752, 4.943, 20.628], [-7.766, -3.743, 20.631], [-3.762, -0.278, 20.63], [-4.777, -3.185, 21.147], [-0.744, 0.298, 21.128], [-5.736, 2.037, 21.158], [-1.747, 5.536, 21.154], [-6.765, -0.854, 21.674], [-2.748, 2.626, 21.637], [-7.767, 4.353, 21.636], [-3.749, 7.839, 21.655]]}, "structure_relaxed_in_r2scan": {"lattice_angstrom": [[-2.007, 10.427, 0.0], [-8.027, -6.951, 0.0], [1.582, 1.024, 38.142]], "species": ["Zn", "Zn", "Zn", "Zn", "Zn", "Zn", "Zn", "Zn", "Zn", "Zn", "Zn", "Zn", "Zr", "Zr", "Zr", "Zr", "Zn", "Zn", "Zn", "Zn", "Zr", "Zr", "Zr", "Zr", "Ge", "Ge", "Ge", "Ge", "Ge", "Ge", "Ge", "Ge", "Zr", "Ge", "Ge", "Ge", "Ge", "Ge", "Ge", "Ge", "Ge", "Ge", "Ge", "Ge", "Ge", "Ge", "Ge", "Ge", "Ge", "Ge", "Ge", "Ge", "Ge", "Ge", "Ge", "Ge", "Ge", "Ge", "Ge", "Ge", "Ge", "Ge", "Ge", "Ge", "Ge", "Ge", "Ge", "Ge", "Ge", "Ge", "Ge", "Ge", "Ge", "Ge", "Ge", "Ge", "Ge", "Ge", "Ge", "Ge", "Ge", "Ge", "Ge", "Ge", "Ge", "Ge", "Ge", "Ge", "Ge", "Ge", "Ge", "Ge", "Ge", "Ge", "Ge", "Ge", "Ge", "Ge", "Ge", "Ge", "Ge", "Ge", "Ge", "Ge", "Ge", "Ge", "Ge", "Ge", "Ge", "Ge", "Ge", "Ge", "Ge", "Ge", "Ge", "Ge", "Ge", "Zr", "Zr", "Ge", "Ge", "Ge", "Ge", "Ge", "Ge", "Ge", "Zr", "Zr", "Zr", "Zr", "Zn", "Zn", "Zn", "Zn", "Zr", "Zr", "Zr", "Zr", "Zn", "Zn", "Zn", "Zn", "Zn", "Zn", "Zn", "Zn", "Zn", "Zn", "Zn", "Zn", "Zr", "Zr", "Zr", "Zr", "Zn", "Zn", "Zn", "Zn", "Zr", "Zr", "Zr", "Zr", "Zn", "Zn", "Zn", "Zn", "Zn", "Zn", "Zn", "Zn", "Zn", "Zn", "Zn", "Zn", "Zr", "Zr", "Zr", "Zr", "Zn", "Zn", "Zn", "Zn", "Zr", "Zr", "Zr", "Zr"], "cartesian_positions_angstrom": [[-1.836, 0.704, -14.942], [-3.831, -1.01, -14.954], [-3.345, 8.536, -14.943], [-5.863, -2.778, -14.928], [-2.347, 3.354, -14.913], [-7.349, 5.077, -14.939], [-8.805, 0.719, -14.914], [-4.831, 4.22, -14.893], [-6.826, 2.468, -14.868], [-7.845, -4.482, -14.844], [-2.828, 5.943, -14.862], [-6.352, -0.14, -14.844], [-9.337, 3.361, -13.45], [-4.354, 1.582, -13.408], [-5.358, 6.756, -13.358], [-8.325, -1.905, -13.291], [-5.18, -1.465, -12.901], [-1.521, 2.092, -12.9], [-2.262, 7.608, -12.896], [-6.325, 4.103, -12.841], [-2.333, -0.77, -12.31], [-3.28, 4.538, -12.176], [-7.324, 1.014, -12.112], [-6.395, -4.148, -11.91], [-4.011, 7.135, -11.049], [-0.392, 0.669, -11.03], [-4.618, 0.261, -11.028], [-5.083, 2.854, -11.018], [-1.371, 6.349, -11.005], [-7.938, 3.508, -11.029], [-0.949, 3.456, -10.946], [-6.711, -1.503, -10.978], [-5.984, 5.367, -10.125], [-6.046, -3.522, -8.961], [-8.113, -0.126, -8.786], [-8.007, -6.918, -8.636], [-4.012, -0.067, -8.645], [-1.927, 3.434, -8.65], [-4.003, 7.006, -8.565], [-5.909, 3.272, -8.453], [-4.097, -2.388, -7.827], [-7.974, 4.607, -7.783], [-7.954, -2.401, -7.772], [-3.918, 4.612, -7.79], [-1.961, 8.126, -7.794], [-2.009, 1.127, -7.782], [-6.054, 0.968, -7.769], [-8.027, -2.317, -5.325], [-2.007, 8.11, -5.325], [-6.02, 1.158, -5.325], [-8.027, 4.634, -5.325], [-2.007, 1.158, -5.325], [-4.013, 4.634, -5.325], [-4.013, -2.317, -5.325], [-6.02, -1.158, -4.506], [-8.027, 2.317, -4.506], [-4.013, 2.317, -4.506], [-6.02, 5.793, -4.506], [-8.027, -4.634, -4.506], [-2.007, 5.793, -4.506], [-2.007, -1.158, -4.506], [-6.02, -1.158, -2.048], [-8.027, 2.317, -2.048], [-4.013, 2.317, -2.048], [-6.02, 5.793, -2.048], [-8.027, -4.634, -2.048], [-2.007, 5.793, -2.048], [-2.007, -1.158, -2.048], [-4.013, 0.0, -1.229], [-6.02, 3.476, -1.229], [-2.007, 3.476, -1.229], [-4.013, 6.951, -1.229], [-6.02, -3.476, -1.229], [-8.027, 0.0, -1.229], [-2.007, 10.427, -1.229], [-4.013, 0.0, 1.229], [-6.02, 3.476, 1.229], [-2.007, 3.476, 1.229], [-4.013, 6.951, 1.229], [-6.02, -3.476, 1.229], [-8.027, 0.0, 1.229], [0.0, 0.0, 1.229], [-2.007, 1.158, 2.048], [-4.013, 4.634, 2.048], [-8.027, -2.317, 2.048], [-2.007, 8.11, 2.048], [-4.013, -2.317, 2.048], [-6.02, 1.158, 2.048], [-8.027, 4.634, 2.048], [-2.007, 1.158, 4.506], [-4.013, 4.634, 4.506], [-8.027, -2.317, 4.506], [-2.007, 8.11, 4.506], [-4.013, -2.317, 4.506], [-6.02, 1.158, 4.506], [-8.027, 4.634, 4.506], [-8.027, -4.634, 5.325], [-2.007, 5.793, 5.325], [-6.02, -1.158, 5.325], [-8.027, 2.317, 5.325], [-2.007, -1.158, 5.325], [-4.013, 2.317, 5.325], [-6.02, 5.793, 5.325], [-8.094, -4.652, 7.711], [-4.051, 2.531, 7.729], [-2.123, -1.182, 7.764], [-6.196, -1.117, 7.772], [-7.987, 2.15, 7.808], [-5.932, 5.853, 7.841], [-1.942, 5.905, 7.906], [-4.168, 0.228, 8.398], [-2.017, 10.218, 8.511], [-6.014, -3.498, 8.557], [-6.092, 3.536, 8.607], [-2.11, 3.578, 8.912], [-3.973, 6.962, 9.037], [-7.962, -0.036, 9.117], [-4.058, -1.821, 10.089], [-8.264, -4.994, 10.317], [-2.157, 0.086, 10.975], [-4.936, 0.783, 10.956], [-3.27, 5.223, 11.022], [-5.488, 3.343, 10.993], [-9.7, 2.718, 10.975], [-8.769, -2.413, 11.108], [-5.98, -3.588, 11.083], [-2.804, 2.615, 12.068], [-3.706, 7.835, 11.972], [-6.79, -0.833, 12.096], [-7.803, 4.35, 12.27], [-8.708, 1.348, 12.744], [-3.76, -0.465, 12.802], [-4.888, 5.037, 12.87], [-7.827, -3.892, 12.913], [-5.78, 2.031, 13.381], [-1.815, 5.554, 13.376], [-4.672, -3.132, 13.357], [-0.748, 0.34, 13.386], [-2.261, 8.138, 14.826], [-3.269, 1.169, 14.829], [-3.769, 3.758, 14.845], [-7.258, -2.304, 14.852], [-8.277, 2.911, 14.854], [-7.758, 0.286, 14.855], [-5.274, -0.571, 14.857], [-2.731, -1.429, 14.895], [-1.292, 2.916, 14.918], [-4.259, 6.408, 14.92], [-6.274, 4.644, 14.917], [-6.745, -4.896, 14.929], [-0.743, 0.313, 16.476], [-4.775, -3.172, 16.498], [-1.734, 5.518, 16.456], [-5.751, 2.022, 16.484], [-6.762, -0.866, 16.963], [-2.774, 2.615, 16.965], [-7.772, 4.341, 16.975], [-3.746, 7.844, 16.976], [-8.776, 1.439, 17.451], [-4.769, 4.927, 17.48], [-7.775, -3.767, 17.501], [-3.762, -0.298, 17.474], [-8.27, -1.144, 19.063], [-4.258, 2.326, 19.059], [-9.271, 4.063, 19.058], [-5.26, 7.542, 19.065], [-6.269, 0.587, 19.064], [-2.248, 4.074, 19.057], [-7.267, 5.801, 19.067], [-3.25, 9.279, 19.051], [-5.766, -2.015, 19.074], [-1.759, 1.456, 19.051], [-6.758, 3.194, 19.063], [-2.748, 6.67, 19.05], [-8.764, 1.47, 20.624], [-4.745, 4.95, 20.623], [-7.772, -3.73, 20.645], [-3.759, -0.276, 20.636], [-4.775, -3.193, 21.149], [-0.748, 0.298, 21.127], [-5.743, 2.034, 21.158], [-1.752, 5.526, 21.159], [-6.768, -0.862, 21.68], [-2.766, 2.625, 21.631], [-7.765, 4.342, 21.635], [-3.753, 7.838, 21.639]]}}, {"contact_face": "(111)", "contact_strains_percent": [2.3, 2.3], "area_angstrom2": 97.6, "formula": "Ge104Zn48Zr31", "electron_barrier_eV": 0.39, "hole_barrier_eV": 0.27, "interface_energy_J_per_m2": 0.32, "rough_electron_barriers_at_the_semiconductors_upper_and_lower_faces_from_the_field_in_its_middle_eV": [0.53, 0.25], "depth_of_the_deepest_atom_whose_bonding_differs_from_the_bulks_angstrom": 4.1, "k_mesh": [4, 4, 1], "largest_force_eV_per_angstrom": 0.117, "relaxation_settled": true, "thickest_mixed_layer_angstrom": 2.0, "contact_atoms": 79, "contact_atoms_over_3.6_angstrom_from_the_semiconductors": 48, "structure_from_the_learned_potential": {"lattice_angstrom": [[-2.007, 10.427, 0.0], [-8.027, -6.951, 0.0], [-1.931, 4.121, 38.094]], "species": ["Zn", "Zn", "Zn", "Zn", "Zn", "Zn", "Zn", "Zn", "Zn", "Zn", "Zn", "Zn", "Zr", "Zr", "Zr", "Zr", "Zn", "Zn", "Zn", "Zn", "Zr", "Zr", "Zr", "Zr", "Ge", "Ge", "Ge", "Ge", "Ge", "Ge", "Ge", "Zr", "Zr", "Ge", "Ge", "Ge", "Ge", "Ge", "Ge", "Ge", "Ge", "Ge", "Ge", "Ge", "Ge", "Ge", "Ge", "Ge", "Ge", "Ge", "Ge", "Ge", "Ge", "Ge", "Ge", "Ge", "Ge", "Ge", "Ge", "Ge", "Ge", "Ge", "Ge", "Ge", "Ge", "Ge", "Ge", "Ge", "Ge", "Ge", "Ge", "Ge", "Ge", "Ge", "Ge", "Ge", "Ge", "Ge", "Ge", "Ge", "Ge", "Ge", "Ge", "Ge", "Ge", "Ge", "Ge", "Ge", "Ge", "Ge", "Ge", "Ge", "Ge", "Ge", "Ge", "Ge", "Ge", "Ge", "Ge", "Ge", "Ge", "Ge", "Ge", "Ge", "Ge", "Ge", "Ge", "Ge", "Ge", "Ge", "Ge", "Ge", "Ge", "Ge", "Ge", "Ge", "Ge", "Zr", "Ge", "Ge", "Ge", "Ge", "Ge", "Ge", "Ge", "Ge", "Ge", "Ge", "Ge", "Ge", "Ge", "Zr", "Zr", "Zr", "Zr", "Zn", "Zn", "Zn", "Zn", "Zn", "Zn", "Zn", "Zn", "Zn", "Zn", "Zn", "Zn", "Zr", "Zr", "Zr", "Zr", "Zn", "Zn", "Zn", "Zn", "Zr", "Zr", "Zr", "Zr", "Zn", "Zn", "Zn", "Zn", "Zn", "Zn", "Zn", "Zn", "Zn", "Zn", "Zn", "Zn", "Zr", "Zr", "Zr", "Zr", "Zn", "Zn", "Zn", "Zn", "Zr", "Zr", "Zr", "Zr"], "cartesian_positions_angstrom": [[-6.573, 2.663, -15.041], [-6.091, -0.012, -15.037], [-3.61, -0.849, -15.039], [-3.06, 8.723, -15.036], [-7.087, 5.227, -15.032], [-2.569, 6.132, -15.035], [-2.065, 3.493, -15.013], [-8.579, 0.904, -14.985], [-4.562, 4.384, -14.973], [-7.606, -4.303, -14.959], [-5.622, -2.595, -14.964], [-1.587, 0.894, -14.962], [-5.138, 6.962, -13.559], [-9.091, 3.575, -13.499], [-4.067, 1.762, -13.486], [-8.131, -1.681, -13.442], [-6.835, 1.189, -13.002], [-2.163, -0.758, -12.967], [-2.933, 4.725, -12.946], [-5.967, -4.127, -12.885], [-2.043, 7.639, -12.341], [-5.18, -1.187, -12.263], [-5.999, 4.007, -12.152], [-1.105, 2.333, -12.217], [-8.115, 2.348, -11.248], [-4.234, 6.268, -11.197], [-3.268, 0.562, -11.098], [-3.611, 3.12, -11.094], [-0.575, -0.194, -11.068], [-7.25, -2.97, -11.096], [-7.611, -0.219, -11.039], [-8.328, 4.881, -10.38], [-1.781, 5.118, -10.3], [-5.938, 3.538, -9.108], [-3.997, 0.018, -8.754], [-3.988, 6.832, -8.734], [-6.019, -3.355, -8.717], [-2.04, 10.34, -8.608], [-7.949, -0.061, -8.566], [-2.012, 3.255, -8.502], [-5.983, 1.282, -7.898], [-3.953, -2.316, -7.876], [-1.987, 8.025, -7.82], [-4.053, 4.556, -7.785], [-7.942, 4.6, -7.751], [-8.009, -2.365, -7.729], [-2.021, 1.002, -7.712], [-8.027, -2.317, -5.325], [-2.007, 8.11, -5.325], [-6.02, 1.158, -5.325], [-8.027, 4.634, -5.325], [-2.007, 1.158, -5.325], [-4.013, 4.634, -5.325], [-4.013, -2.317, -5.325], [-6.02, -1.158, -4.506], [-8.027, 2.317, -4.506], [-4.013, 2.317, -4.506], [-6.02, 5.793, -4.506], [-8.027, -4.634, -4.506], [-2.007, 5.793, -4.506], [-2.007, -1.158, -4.506], [-6.02, -1.158, -2.048], [-8.027, 2.317, -2.048], [-4.013, 2.317, -2.048], [-6.02, 5.793, -2.048], [-8.027, -4.634, -2.048], [-2.007, 5.793, -2.048], [-2.007, -1.158, -2.048], [-4.013, 0.0, -1.229], [-6.02, 3.476, -1.229], [-2.007, 3.476, -1.229], [-4.013, 6.951, -1.229], [-6.02, -3.476, -1.229], [-8.027, 0.0, -1.229], [-2.007, 10.427, -1.229], [-4.013, 0.0, 1.229], [-6.02, 3.476, 1.229], [-2.007, 3.476, 1.229], [-4.013, 6.951, 1.229], [-6.02, -3.476, 1.229], [-8.027, 0.0, 1.229], [0.0, 0.0, 1.229], [-2.007, 1.158, 2.048], [-4.013, 4.634, 2.048], [-8.027, -2.317, 2.048], [-2.007, 8.11, 2.048], [-4.013, -2.317, 2.048], [-6.02, 1.158, 2.048], [-8.027, 4.634, 2.048], [-2.007, 1.158, 4.506], [-4.013, 4.634, 4.506], [-8.027, -2.317, 4.506], [-2.007, 8.11, 4.506], [-4.013, -2.317, 4.506], [-6.02, 1.158, 4.506], [-8.027, 4.634, 4.506], [-8.027, -4.634, 5.325], [-2.007, 5.793, 5.325], [-6.02, -1.158, 5.325], [-8.027, 2.317, 5.325], [-2.007, -1.158, 5.325], [-4.013, 2.317, 5.325], [-6.02, 5.793, 5.325], [-5.967, 5.802, 7.684], [-1.98, 5.831, 7.777], [-5.977, -1.122, 7.77], [-3.958, 2.27, 7.778], [-7.944, -4.646, 7.844], [-8.06, 2.274, 7.853], [-1.996, -1.107, 7.871], [-6.031, 3.49, 8.541], [-1.962, 3.502, 8.556], [-5.89, -3.427, 8.573], [-4.005, 6.945, 8.584], [-8.012, -0.081, 8.722], [-7.991, -6.93, 8.817], [-4.028, -0.042, 8.834], [-4.68, 1.884, 10.741], [-4.966, -3.055, 10.843], [-6.127, 4.436, 10.861], [-4.62, 6.575, 10.929], [-2.197, 3.008, 10.956], [-8.39, -0.776, 11.162], [-7.942, -6.641, 11.358], [-4.177, -0.46, 12.19], [-6.54, 0.503, 12.255], [-6.185, -5.005, 12.275], [-9.126, 1.46, 12.326], [-1.755, -1.54, 12.361], [-4.171, 3.885, 12.562], [-0.895, 4.166, 12.749], [-2.072, 1.167, 12.994], [-2.859, 6.362, 13.039], [-6.187, -2.223, 13.054], [-6.994, 3.056, 13.1], [-4.485, 2.139, 14.726], [-3.493, -3.074, 14.742], [-7.516, 5.604, 14.74], [-4.0, -0.545, 14.778], [-9.514, 3.861, 14.788], [-6.553, 0.388, 14.782], [-5.002, 4.751, 14.809], [-7.987, -4.064, 14.804], [-2.539, 3.82, 14.822], [-8.992, 1.237, 14.828], [-1.539, -1.372, 14.848], [-8.519, -1.29, 14.869], [-1.994, 1.233, 16.212], [-6.0, -2.246, 16.225], [-7.0, 2.998, 16.241], [-3.019, 6.463, 16.26], [-5.003, 0.672, 16.804], [-0.987, 4.126, 16.84], [-6.02, 5.891, 16.838], [-1.998, 9.352, 16.84], [-3.992, 3.566, 17.371], [-8.011, 0.09, 17.358], [-3.007, -1.644, 17.378], [-7.006, -5.119, 17.363], [-5.512, -0.78, 18.886], [-1.494, 2.688, 18.892], [-6.509, 4.428, 18.897], [-2.497, 7.901, 18.903], [-6.01, 1.826, 18.884], [-1.996, 5.302, 18.902], [-5.01, -3.384, 18.898], [-0.994, 0.089, 18.89], [-3.497, 0.959, 18.885], [-7.508, -2.518, 18.901], [-4.496, 6.171, 18.906], [-8.513, 2.694, 18.894], [-4.005, 3.57, 20.484], [-8.023, 0.089, 20.49], [-2.995, -1.651, 20.48], [-7.009, -5.13, 20.483], [-5.988, -2.218, 20.983], [-1.98, 1.25, 20.982], [-7.023, 2.959, 20.985], [-2.991, 6.448, 21.005], [-5.004, 0.673, 21.473], [-0.992, 4.138, 21.485], [-6.01, 5.883, 21.483], [-2.0, 9.351, 21.485]]}, "structure_relaxed_in_r2scan": {"lattice_angstrom": [[-2.007, 10.427, 0.0], [-8.027, -6.951, 0.0], [-1.948, 4.114, 38.077]], "species": ["Zn", "Zn", "Zn", "Zn", "Zn", "Zn", "Zn", "Zn", "Zn", "Zn", "Zn", "Zn", "Zr", "Zr", "Zr", "Zr", "Zn", "Zn", "Zn", "Zn", "Zr", "Zr", "Zr", "Zr", "Ge", "Ge", "Ge", "Ge", "Ge", "Ge", "Ge", "Zr", "Zr", "Ge", "Ge", "Ge", "Ge", "Ge", "Ge", "Ge", "Ge", "Ge", "Ge", "Ge", "Ge", "Ge", "Ge", "Ge", "Ge", "Ge", "Ge", "Ge", "Ge", "Ge", "Ge", "Ge", "Ge", "Ge", "Ge", "Ge", "Ge", "Ge", "Ge", "Ge", "Ge", "Ge", "Ge", "Ge", "Ge", "Ge", "Ge", "Ge", "Ge", "Ge", "Ge", "Ge", "Ge", "Ge", "Ge", "Ge", "Ge", "Ge", "Ge", "Ge", "Ge", "Ge", "Ge", "Ge", "Ge", "Ge", "Ge", "Ge", "Ge", "Ge", "Ge", "Ge", "Ge", "Ge", "Ge", "Ge", "Ge", "Ge", "Ge", "Ge", "Ge", "Ge", "Ge", "Ge", "Ge", "Ge", "Ge", "Ge", "Ge", "Ge", "Ge", "Ge", "Ge", "Zr", "Ge", "Ge", "Ge", "Ge", "Ge", "Ge", "Ge", "Ge", "Ge", "Ge", "Ge", "Ge", "Ge", "Zr", "Zr", "Zr", "Zr", "Zn", "Zn", "Zn", "Zn", "Zn", "Zn", "Zn", "Zn", "Zn", "Zn", "Zn", "Zn", "Zr", "Zr", "Zr", "Zr", "Zn", "Zn", "Zn", "Zn", "Zr", "Zr", "Zr", "Zr", "Zn", "Zn", "Zn", "Zn", "Zn", "Zn", "Zn", "Zn", "Zn", "Zn", "Zn", "Zn", "Zr", "Zr", "Zr", "Zr", "Zn", "Zn", "Zn", "Zn", "Zr", "Zr", "Zr", "Zr"], "cartesian_positions_angstrom": [[-6.564, 2.662, -15.036], [-6.071, -0.004, -15.021], [-3.608, -0.857, -15.019], [-3.052, 8.718, -15.02], [-7.08, 5.201, -14.997], [-2.56, 6.126, -15.019], [-2.058, 3.487, -14.989], [-8.576, 0.898, -14.99], [-4.552, 4.367, -14.968], [-7.606, -4.308, -14.922], [-5.617, -2.604, -14.965], [-1.567, 0.889, -14.941], [-5.097, 6.955, -13.614], [-9.092, 3.561, -13.472], [-4.072, 1.742, -13.505], [-8.114, -1.679, -13.446], [-6.864, 1.213, -13.003], [-2.169, -0.768, -12.944], [-2.925, 4.728, -12.919], [-5.966, -4.13, -12.87], [-2.031, 7.602, -12.366], [-5.18, -1.189, -12.299], [-5.983, 4.048, -12.18], [-1.11, 2.328, -12.149], [-8.097, 2.339, -11.189], [-4.275, 6.341, -11.19], [-3.349, 0.552, -11.102], [-3.64, 3.101, -11.1], [-0.57, -0.228, -11.052], [-7.223, -2.961, -11.054], [-7.587, -0.211, -11.04], [-8.325, 4.87, -10.377], [-1.801, 5.182, -10.28], [-5.936, 3.529, -9.166], [-4.01, 0.022, -8.723], [-4.0, 6.819, -8.704], [-6.044, -3.368, -8.672], [-2.046, 10.334, -8.614], [-7.954, -0.054, -8.563], [-2.007, 3.258, -8.534], [-5.994, 1.294, -7.892], [-3.971, -2.321, -7.868], [-1.997, 8.02, -7.821], [-4.062, 4.526, -7.792], [-7.939, 4.58, -7.759], [-8.025, -2.37, -7.723], [-2.015, 1.007, -7.717], [-8.027, -2.317, -5.325], [-2.007, 8.11, -5.325], [-6.02, 1.158, -5.325], [-8.027, 4.634, -5.325], [-2.007, 1.158, -5.325], [-4.013, 4.634, -5.325], [-4.013, -2.317, -5.325], [-6.02, -1.158, -4.506], [-8.027, 2.317, -4.506], [-4.013, 2.317, -4.506], [-6.02, 5.793, -4.506], [-8.027, -4.634, -4.506], [-2.007, 5.793, -4.506], [-2.007, -1.158, -4.506], [-6.02, -1.158, -2.048], [-8.027, 2.317, -2.048], [-4.013, 2.317, -2.048], [-6.02, 5.793, -2.048], [-8.027, -4.634, -2.048], [-2.007, 5.793, -2.048], [-2.007, -1.158, -2.048], [-4.013, 0.0, -1.229], [-6.02, 3.476, -1.229], [-2.007, 3.476, -1.229], [-4.013, 6.951, -1.229], [-6.02, -3.476, -1.229], [-8.027, 0.0, -1.229], [-2.007, 10.427, -1.229], [-4.013, 0.0, 1.229], [-6.02, 3.476, 1.229], [-2.007, 3.476, 1.229], [-4.013, 6.951, 1.229], [-6.02, -3.476, 1.229], [-8.027, 0.0, 1.229], [0.0, 0.0, 1.229], [-2.007, 1.158, 2.048], [-4.013, 4.634, 2.048], [-8.027, -2.317, 2.048], [-2.007, 8.11, 2.048], [-4.013, -2.317, 2.048], [-6.02, 1.158, 2.048], [-8.027, 4.634, 2.048], [-2.007, 1.158, 4.506], [-4.013, 4.634, 4.506], [-8.027, -2.317, 4.506], [-2.007, 8.11, 4.506], [-4.013, -2.317, 4.506], [-6.02, 1.158, 4.506], [-8.027, 4.634, 4.506], [-8.027, -4.634, 5.325], [-2.007, 5.793, 5.325], [-6.02, -1.158, 5.325], [-8.027, 2.317, 5.325], [-2.007, -1.158, 5.325], [-4.013, 2.317, 5.325], [-6.02, 5.793, 5.325], [-5.976, 5.814, 7.685], [-2.0, 5.815, 7.777], [-5.98, -1.126, 7.753], [-3.96, 2.243, 7.779], [-7.963, -4.666, 7.838], [-8.052, 2.268, 7.852], [-1.994, -1.112, 7.864], [-6.013, 3.505, 8.51], [-1.97, 3.487, 8.563], [-5.918, -3.438, 8.547], [-4.015, 6.947, 8.586], [-8.011, -0.093, 8.685], [-7.976, -6.945, 8.808], [-4.017, -0.072, 8.824], [-4.655, 1.86, 10.74], [-5.021, -2.945, 10.792], [-6.029, 4.351, 10.873], [-4.716, 6.575, 10.917], [-2.164, 2.945, 10.941], [-8.341, -0.768, 11.12], [-7.9, -6.629, 11.348], [-4.148, -0.421, 12.226], [-6.541, 0.544, 12.273], [-6.093, -4.952, 12.235], [-9.117, 1.462, 12.306], [-1.751, -1.518, 12.387], [-4.102, 3.831, 12.593], [-0.89, 4.204, 12.732], [-2.034, 1.185, 13.006], [-2.9, 6.378, 13.042], [-6.167, -2.174, 13.06], [-6.988, 3.074, 13.092], [-4.511, 2.15, 14.738], [-3.484, -3.097, 14.786], [-7.526, 5.616, 14.725], [-4.017, -0.565, 14.792], [-9.509, 3.866, 14.816], [-6.555, 0.374, 14.792], [-5.006, 4.762, 14.814], [-7.99, -4.052, 14.808], [-2.538, 3.822, 14.858], [-9.01, 1.223, 14.817], [-1.55, -1.38, 14.863], [-8.53, -1.295, 14.875], [-1.998, 1.241, 16.223], [-6.006, -2.252, 16.218], [-6.995, 3.006, 16.224], [-3.009, 6.448, 16.251], [-5.004, 0.666, 16.805], [-0.983, 4.124, 16.847], [-6.021, 5.884, 16.843], [-2.001, 9.344, 16.844], [-3.993, 3.59, 17.42], [-8.015, 0.11, 17.381], [-3.005, -1.634, 17.403], [-7.009, -5.119, 17.401], [-5.523, -0.778, 18.885], [-1.5, 2.69, 18.899], [-6.513, 4.428, 18.897], [-2.493, 7.904, 18.911], [-6.013, 1.831, 18.873], [-1.986, 5.308, 18.914], [-5.015, -3.38, 18.893], [-0.993, 0.095, 18.882], [-3.495, 0.96, 18.878], [-7.516, -2.509, 18.906], [-4.497, 6.175, 18.916], [-8.52, 2.7, 18.895], [-4.008, 3.548, 20.498], [-8.027, 0.07, 20.516], [-2.996, -1.662, 20.471], [-7.015, -5.14, 20.489], [-5.989, -2.216, 20.98], [-1.98, 1.242, 20.981], [-7.028, 2.955, 20.981], [-2.99, 6.444, 21.013], [-5.017, 0.67, 21.452], [-0.999, 4.126, 21.507], [-6.006, 5.888, 21.489], [-2.018, 9.35, 21.489]]}}], "notes_on_the_results": {"notes": ["at electron barriers under 0.28 eV the Fermi level is inside r²SCAN's own conduction band, whose electrons may hold the barrier up", "in 1 of its 2 cells the two crystals have mixed, so the interface isn't abrupt: the barrier there is that of the mixed layer found, and not of the contact's own crystal and face, and the interface energy includes the heat of that reaction, as far as this thin cell and short search let it go", "the search could add or remove atoms at the chemical potentials given, as if from a reservoir, and the interface energy includes what that gained; had the two crystals been their only source, with pure elements left over, the same cells would give 0.59 J/m², or less if those elements reacted in turn"]}, "run_times": ["structure search with the learned potential PET-MAD, 2 runs (183 to 186 atoms): 1,005 to 1,023 s each on 16 vCPUs (AMD EPYC).", "r²SCAN relaxation in our DFT code, 2 runs (183 to 186 atoms): 183 to 289 s each on 60 vCPUs (Intel Xeon).", "r²SCAN single point in our DFT code (186 atoms): 922 s on 60 vCPUs (AMD EPYC).", "r²SCAN single point in our DFT code (183 atoms): 519 s on 60 vCPUs (Intel Xeon)."]}